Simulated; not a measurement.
{"property": "XPS core-level shifts at a defect", "host": "β-Ga₂O₃", "formula": "Ga2O3", "space_group": "C2/m", "defect": "Re on a site of Ga", "symbol": "Re_Ga(+4)", "charge": 4, "series": ["Core-level shifts of the host's atoms around a guest on a site of Ga in β-Ga₂O₃"], "method": "Every value is calculated by DFT, and not measured, in the plane-wave PAW program VASP 6.6.1. The cell has 170 sites, on a lattice from r²SCAN in our DFT code, with one mean-value k-point, a cutoff of 410 eV, a finer grid for the density than usual and the PAW files Ga_d_GW, O and Re_pv. The start is the lowest state of this charge in an earlier search of many sites, shapes and spins, in r²SCAN and HSE06. Its relaxation is in the meta-GGA r²SCAN, as a closed shell. That state's bonds, charges and core levels are used to choose at most three atoms, within 5.5 Å of the defect. On that structure, r²SCAN, the screened hybrid HSE06 and the GGA PBEsol give each one's binding energy as the difference of two total energies (ΔSCF), without and with a whole core hole. Its electron leaves the cell, the valence electrons relax, and the atoms and the other core electrons are held. The hole has no spin, and there is no spin–orbit coupling. Such an energy holds a constant of the PAW file, so only its shift is given, from a reference in the same supercell. Our own code aligns each cell with the perfect one by its far atoms' core levels, and takes out the potential of a charged defect's images, as Kumagai and Oba's point charges (Phys. Rev. B 89, 195205) in the crystal's calculated static permittivity. Bader charges are from critic2, with the smooth valence density summed in the whole density's basins, so they can differ from all-electron ones. The warm-ups start from neutral atoms' density, which in a charged cell draws a harmless warning from VASP's mixer (BRMIX).", "definitions": "A positive shift is to a higher binding energy. It's that between two peaks of one sample, with one Fermi level, in the limit of few defects. A defect that moves the Fermi level also moves all the peaks together, which isn't counted. A charged defect's own potential is counted, with no screening by free carriers or by a nearby defect of the other sign. The initial-state part is from the Kohn–Sham core level in the ground state, and the screening part is the rest, which is negative where the electrons screen the hole better than at the reference. The final state is the one that an SCF with a closed shell reached, and there are no satellites, widths or intensities. Few atoms lie beside a dilute defect, so a shift doesn't show that its peak could be seen. A small v is a vacancy.", "lab_check": "This method missed its lab check, whose mark was a mean miss of 25%. On 36 shifts of a host's atom with one or two known bonds changed, r²SCAN's mean miss was 0.63 eV, or 56% of the measured shifts' mean size (59% in HSE06 and 52% in PBEsol). Of the 34 that were measured at 0.3 eV or more, it gave 33 the right sign and 1 almost no shift, but it gave the smaller shift of Si–H in silicon the wrong sign. All are lines of O, C, Si, Ge or As, so no metal's line was checked, and none was measured at a lone defect in a bulk crystal. They are of the same bond at a surface, at an interface or in a film, where its strain, screening and charge differ. Our shift was too large in 13 of the 14 where our defect was charged (mostly O–H), and too small in 15 of the 22 where it was neutral. On 6 shifts between two forms of a guest, mostly in heavily doped or implanted samples, r²SCAN's mean miss was 2.55 eV (89%), with every sign right. Most of that miss is from two shifts in SiO₂ between forms of opposite charge, which it made about 2.5 times too large.", "known_error": "In our tests in r²SCAN, a cell about twice as large moved 35 shifts at 16 charged defects by a mean 0.02 eV (1.5% of their mean size) and at most 0.08, and 12 shifts at 6 neutral ones by a mean 0.04 eV (6%) and at most 0.15, at a deep defect in silicon. A cutoff of 600 eV with harder PAW files for the light elements moved 20 shifts by a mean 0.01 eV (0.7%). Like atoms' core levels in the perfect cells differ by up to 0.04 eV, and mostly by under 0.01, so a shift of under 0.1 eV means little. Searching 47 defects again, with three times the random moves, found a state that was over 0.1 eV lower at 5 of their 154 stable charges (3%), all in oxides.", "notes": ["Re's own line isn't given, as this defect is the reference for Re's other forms in this crystal."], "lines": [{"line": "O 1s", "atom": "O2", "which": "the O whose bonds the defect changes most, or one of several such, which is on or near a site of its own, 1.7 Å from the nearest part of the defect", "neighbours_in_r²SCAN": "1 Re at 1.74 Å", "Bader_charge_in_r²SCAN_e": -0.91, "against": "the line of O on the same kind of site in the perfect crystal", "note": "With the hole the lowest empty level lies only 0.08 eV in r²SCAN and 0.07 eV in PBEsol above the highest filled one, at this k-point, and the far atoms feel only part of the charge that they do of a hole in the perfect crystal (66% in r²SCAN and 64% in PBEsol). So some charge may have fallen towards that hole, or another final state may lie close by, and this shift is less sure.", "shift_eV": {"r²SCAN": 2.78, "HSE06": 2.97, "PBEsol": 2.58}, "shift_from_the_mean_line_of_all_its_sites_eV": {"r²SCAN": 2.88, "HSE06": 3.07, "PBEsol": 2.69}, "agreement_between_methods": "The three methods agree on the sign. They span 0.39 eV, or 14% of their mean size.", "parts_in_r²SCAN_eV": {"initial_state": 3.58, "screening": -0.8}, "alignment_and_images_included_in_r²SCAN_eV": 1.15, "reference_sites_in_r²SCAN": [{"is_this_atom's": true, "share": 0.33, "neighbours": "4 Ga at 1.87 to 2.08 Å", "Bader_charge_e": -1.31, "shift_from_the_mean_eV": 0.1}, {"share": 0.33, "neighbours": "3 Ga at 1.84 to 1.94 Å", "Bader_charge_e": -1.3, "shift_from_the_mean_eV": 0.12}, {"share": 0.33, "neighbours": "3 Ga at 1.84 to 1.94 Å", "Bader_charge_e": -1.3, "shift_from_the_mean_eV": -0.22}]}, {"line": "Ga 2p", "atom": "Ga17", "which": "the Ga whose bonds the defect changes most, or one of several such, which is on or near a site of its own, 3.7 Å from the nearest part of the defect", "neighbours_in_r²SCAN": "6 O at 1.90 to 2.33 Å", "Bader_charge_in_r²SCAN_e": 1.99, "against": "the line of Ga on the same kind of site in the perfect crystal", "shift_eV": {"r²SCAN": 1.44, "HSE06": 1.46, "PBEsol": 1.4}, "shift_from_the_mean_line_of_all_its_sites_eV": {"r²SCAN": 1.4, "HSE06": 1.42, "PBEsol": 1.34}, "agreement_between_methods": "The three methods agree on the sign. They span 0.06 eV, or 4% of their mean size.", "parts_in_r²SCAN_eV": {"initial_state": 1.49, "screening": -0.05}, "alignment_and_images_included_in_r²SCAN_eV": 1.07, "reference_sites_in_r²SCAN": [{"share": 0.5, "neighbours": "4 O at 1.84 to 1.87 Å", "Bader_charge_e": 1.91, "shift_from_the_mean_eV": 0.04}, {"is_this_atom's": true, "share": 0.5, "neighbours": "6 O at 1.94 to 2.08 Å", "Bader_charge_e": 2.0, "shift_from_the_mean_eV": -0.04}]}, {"line": "O 1s", "atom": "O3", "which": "of the O at and around the defect, the one with the largest initial-state shift, which is on or near a site of its own, 1.7 Å from the nearest part of the defect", "neighbours_in_r²SCAN": "1 Re at 1.75 Å", "Bader_charge_in_r²SCAN_e": -0.9, "against": "the line of O on the same kind of site in the perfect crystal", "note": "With the hole the lowest empty level lies only 0.07 eV in r²SCAN and 0.06 eV in PBEsol above the highest filled one, at this k-point, and the far atoms feel only part of the charge that they do of a hole in the perfect crystal (69% in PBEsol). So some charge may have fallen towards that hole, or another final state may lie close by, and this shift is less sure.", "shift_eV": {"r²SCAN": 3.14, "HSE06": 3.34, "PBEsol": 2.93}, "shift_from_the_mean_line_of_all_its_sites_eV": {"r²SCAN": 2.91, "HSE06": 3.11, "PBEsol": 2.71}, "agreement_between_methods": "The three methods agree on the sign. They span 0.41 eV, or 13% of their mean size.", "parts_in_r²SCAN_eV": {"initial_state": 4.05, "screening": -0.91}, "alignment_and_images_included_in_r²SCAN_eV": 1.15, "reference_sites_in_r²SCAN": [{"share": 0.33, "neighbours": "4 Ga at 1.87 to 2.08 Å", "Bader_charge_e": -1.31, "shift_from_the_mean_eV": 0.1}, {"share": 0.33, "neighbours": "3 Ga at 1.84 to 1.94 Å", "Bader_charge_e": -1.3, "shift_from_the_mean_eV": 0.12}, {"is_this_atom's": true, "share": 0.33, "neighbours": "3 Ga at 1.84 to 1.94 Å", "Bader_charge_e": -1.3, "shift_from_the_mean_eV": -0.22}]}], "structure_in_r²SCAN": {"shape": "One Re lies 0.50 Å from a 4-fold site of Ga, with 6 O at 1.74 to 2.36 Å. Of the host's other atoms, these have drawn apart: Ga–O from 2.01 to 2.84 Å. The site of Ga that holds Re is of kind 1 of 2, which has 4 O at 1.84 to 1.87 Å in the perfect crystal.", "largest_force_eV_per_Å": 0.04, "triplet_above_the_closed_shell_at_this_structure_and_k_point_eV": 2.29, "nearest_and_most_shifted_atoms": {"columns": "atom, x, y and z (Å from the defect's middle), Bader charge (e), and initial-state shift (eV; Ga 2p and O 1s) from its own site in the perfect crystal, or for one of the defect's own atoms from its reference", "rows": ["Re1 0.000 0.000 0.000 +2.91 –", "O2 -1.421 0.000 1.011 -0.91 +3.58", "O3 -0.695 -0.001 -1.603 -0.90 +4.05", "O4 0.498 1.733 0.139 -1.04 +3.18", "O5 0.503 -1.732 0.132 -1.05 +3.18", "O6 1.724 0.002 1.593 -1.26 +1.64", "O7 2.259 -0.001 -0.690 -1.26 +2.16", "Ga8 2.523 1.603 0.530 +1.99 +1.59", "Ga9 2.532 -1.605 0.512 +1.99 +1.58", "O10 -0.141 -1.566 2.892 -1.29 +1.20", "Ga11 -0.694 3.219 -0.176 +1.93 +1.55", "Ga12 -0.669 -3.224 -0.196 +1.93 +1.55", "O13 -0.136 1.577 2.915 -1.29 +1.19", "Ga14 0.773 0.001 3.233 +1.91 +1.22", "O15 1.274 1.551 -2.732 -1.28 +1.29", "O16 1.271 -1.557 -2.742 -1.28 +1.30", "Ga17 -0.558 -1.661 -3.239 +1.99 +1.49"]}, "primitive_cell_Å": ["0.0000 3.0398 0.0000", "-1.3888 0.0000 5.6410", "6.1283 -1.5199 0.0022"], "supercell_matrix": [[-2, -2, -1], [-4, 1, 0], [1, -1, -2]], "nearest_image_Å": 12.6}, "run_times": ["r²SCAN relaxation in VASP, with core levels and a triplet's single point (170 atoms): 2,728 s on 16 vCPUs (Intel Xeon).", "r²SCAN relaxation of the perfect cell in VASP, with core levels (170 atoms): 1,010 s on 16 vCPUs (AMD EPYC).", "r²SCAN single point in VASP, and its Bader charges in critic2, 2 runs (170 atoms): 614 to 753 s each on 16 vCPUs (AMD EPYC, Intel Xeon).", "r²SCAN single points without a core hole and with each, in VASP, from a semilocal warm-up, 3 runs (170 atoms): 1,488 to 4,707 s each on 16 vCPUs (AMD EPYC).", "HSE06 single point without a core hole, in VASP, from a semilocal warm-up, 2 runs (170 atoms): 2,408 to 2,762 s each on 16 vCPUs (AMD EPYC, Intel Xeon).", "HSE06 single point with a core hole, in VASP, from a semilocal warm-up, 8 runs (170 atoms): 2,048 to 7,244 s each on 16 vCPUs (AMD EPYC, Intel Xeon).", "PBEsol single points without a core hole and with each, in VASP, from a semilocal warm-up, 3 runs (170 atoms): 679 to 1,760 s each on 16 vCPUs (AMD EPYC).", "PBEsol single point without a core hole, in VASP, from a semilocal warm-up (170 atoms): 371 s on 16 vCPUs (AMD EPYC)."]}